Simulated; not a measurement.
{"formula": "Ba3Lu4O9", "space_group": "R3", "property": "dielectric response", "method": {"name": "r²SCAN perturbation theory, at 0 K", "program": "dft", "known_error": "In our tests against measurements, in r²SCAN, electronic permittivities of main-group and closed-shell compounds were typically 4% too high (65 crystals), and static ones from 20 to 40 were 16% off (20, mostly measured at room temperature)."}, "notes": ["The indices and the reflectance, at normal incidence, hold well below the gap and above the vibrations, and the polarisability is by Clausius and Mossotti's relation. A single permittivity is a mean over directions, and the single index and the reflectance follow from the mean electronic permittivity. The principal indices are listed lowest first, and the birefringence is their spread.", "Tensors have x along a and y in the plane of a and b, and a Born tensor is that of the atom at its site's listed position, with a row for each direction of the field. An element's sites are numbered in the structure's order.", "The listed frequencies are harmonic, at Γ and transverse, with each degenerate set given once. Stability away from Γ wasn't calculated.", "The static permittivity is for a cell that keeps its shape, so it leaves out any part from a piezoelectric strain.", "The remaining notes are on the crystal's structure and ground state.", "The gap in r²SCAN is typically 20 to 30% too narrow, by our tests."], "values": {"static_permittivity": 27.9, "electronic_permittivity": 4.02, "ionic_permittivity": 23.9, "refractive_index": 2.0, "principal_refractive_indices": [1.992, 1.992, 2.028], "birefringence": 0.036, "reflectance_below_the_gap": 0.112, "electronic_polarisability_Å3_per_formula_unit": 30.9, "static_permittivity_tensor": [[19.5, 0, 0], [0, 19.5, 0], [0, 0, 44.7]], "electronic_permittivity_tensor": [[3.97, 0, 0], [0, 3.97, 0], [0, 0, 4.11]], "born_charges_e": [{"site": "Ba1", "mean": 2.71, "tensor": [[2.86, 0, 0], [0, 2.86, 0], [0, 0, 2.41]]}, {"site": "Ba2", "mean": 2.7, "tensor": [[2.81, 0, 0], [0, 2.81, 0], [0, 0, 2.46]]}, {"site": "Ba3", "mean": 2.78, "tensor": [[2.96, -0.01, 0], [0.01, 2.96, 0], [0, 0, 2.4]]}, {"site": "Lu1", "mean": 3.82, "tensor": [[3.62, 0.05, 0], [-0.05, 3.62, 0], [0, 0, 4.24]]}, {"site": "Lu2", "mean": 3.39, "tensor": [[3.25, -0.02, 0], [0.02, 3.25, 0], [0, 0, 3.67]]}, {"site": "Lu3", "mean": 3.4, "tensor": [[3.22, -0.02, 0], [0.02, 3.22, 0], [0, 0, 3.75]]}, {"site": "Lu4", "mean": 3.77, "tensor": [[3.47, 0.02, 0], [-0.02, 3.47, 0], [0, 0, 4.37]]}, {"site": "O1", "mean": -2.59, "tensor": [[-2.81, -0.44, 0.36], [-0.46, -2.3, 0.27], [0.52, 0.29, -2.65]]}, {"site": "O2", "mean": -2.48, "tensor": [[-2.65, -0.44, 0.5], [-0.44, -2.22, 0.03], [0.5, 0.04, -2.56]]}, {"site": "O3", "mean": -2.46, "tensor": [[-2.69, 0.41, -0.26], [0.44, -2.12, 0.45], [-0.3, 0.43, -2.56]]}], "infrared_active_frequencies_cm-1": [34, 75, 87, 107, 111, 115, 123, 130, 142, 146, 167, 179, 183, 184, 196, 216, 217, 237, 254, 282, 332, 356, 411, 424, 454, 494, 518, 567, 610, 685], "permittivity_that_each_adds": [9.55, 3.03, 0.04, 0.0, 0.04, 0.22, 1.49, 0.0, 0.0, 0.09, 0.35, 0.02, 0.04, 0.26, 0.0, 0.11, 0.0, 2.65, 3.35, 1.52, 0.19, 0.02, 0.0, 0.02, 0.68, 0.0, 0.1, 0.12, 0.0, 0.0], "other_optical_frequencies_cm-1": [], "highest_polar_longitudinal_frequency_cm-1": 685}, "structure": {"cell": {"a": 5.999, "c": 24.866}, "sites": [["Ba", "3a", 0, 0, 0], ["Ba", "3a", 0, 0, 0.1617], ["Ba", "3a", 0, 0, 0.5829], ["Lu", "3a", 0, 0, 0.2987], ["Lu", "3a", 0, 0, 0.4234], ["Lu", "3a", 0, 0, 0.7373], ["Lu", "3a", 0, 0, 0.8623], ["O", "9b", 0.0009, 0.5413, 0.5808], ["O", "9b", 0.0137, 0.4429, 0.0247], ["O", "9b", 0.1133, 0.7645, 0.4684]], "relaxed_in": "r²SCAN", "starting_structure": "a calculated one from the Materials Project"}, "ground_state": {"method": "r²SCAN", "program": "dft", "energy_above_hull_meV_per_atom": 0, "magnetic_order": "none"}, "notes_on_the_results": {"notes": ["Of the 23.9 that the ions add to the mean permittivity, 9.55 comes from the vibration at 34 cm⁻¹ (kinetic energy 86% Ba), 3.35 from that at 254 cm⁻¹ (81% O and 18% Lu) and 3.03 from that at 75 cm⁻¹ (55% Ba, 34% Lu and 11% O). The polar vibrations' mean frequency, weighted by what each adds and taken over inverse squares, is 51 cm⁻¹.", "The lowest optical vibration's kinetic energy is 86% Ba, and the highest one's 99% O."]}, "run_times": {"this_property": ["r²SCAN DFPT Γ-point phonons, permittivity and Born charges with their ground state (16 atoms, 49 k-points, 64-point k-mesh for the field's response in a reduced basis): 18 min on 16 vCPUs (Intel Xeon)."]}}